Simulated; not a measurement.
{"formula": "Pd4PtAu3", "space_group": "I4/mmm", "property": "magnetic ground state among collinear orders", "method": {"name": "r²SCAN", "program": "dft", "known_error": "On metals with no moment on V to Ni or in an f shell in our tests, it told rightly whether a magnet has a net moment or is an antiferromagnet in 4 of 7, gave moments to 7 of 18 that have no magnetic order, and made weak magnets' moments several times too large. Its competing phases and elements may have used any of our builds. Put on one zero, their energies agreed within 0.13 meV per atom in nine of ten, but about one magnetic run in fifty ended in another state."}, "notes": ["The moments are spins alone, and a site's is that within a sphere whose radius is about 0.4 of its atom's shortest bond.", "The values with spin–orbit coupling rest on a further run, with no atom moved and the spins started along c. All the others leave it out.", "The magnetic orders were compared without spin–orbit coupling, which is strong on Pt, and can change which is lowest."], "caution": "Some of these results are doubtful; see the notes after them.", "values": {"magnetic_order": "ferromagnetic", "kind_of_order_is_decided_in_this_method": false, "net_moment_μB_per_formula_unit": 1.18, "magnetisation_T": 0.11, "site_moments_μB": {"Pd": 0.2, "Pt": 0.36}, "spin_polarisation_at_fermi_level_percent": -29, "with_spin_orbit": {"sizes_of_spin_moments_μB": {"Pd": 0.08, "Pt": 0.15}, "net_spin_moment_μB_per_formula_unit": 0.46}, "without_it_on_the_same_k_points": {"sizes_of_spin_moments_μB": {"Pd": 0.18, "Pt": 0.33}, "net_spin_moment_μB_per_formula_unit": 1.04}, "list_of_orders": [{"order": "parallel spins", "energy_meV_per_magnetic_atom": 0}, {"order": "spins opposed in all of the Pd–Pd pairs at 4.04 Å (0.1 μB on Pd)", "energy_meV_per_magnetic_atom": 1.4}, {"order": "no moments", "energy_meV_per_magnetic_atom": 5.3}]}, "structure": {"cell": {"a": 4.002, "c": 15.883}, "sites": [["Pd", "8g", 0, 0.5, 0.1228], ["Pt", "2a", 0, 0, 0], ["Au", "2b", 0, 0, 0.5], ["Au", "4e", 0, 0, 0.2498]], "relaxed_in": "r²SCAN", "starting_structure": "a calculated one from the Alexandria database"}, "ground_state": {"method": "r²SCAN", "program": "dft", "energy_above_hull_meV_per_atom": 34}, "notes_on_the_results": {"notes": ["By their coarse meshes of k-points, the list's energies can be several meV off.", "The polarisation is averaged over about 0.1 eV, and is negative since it favours the minority spin.", "The magnetic order is undecided, since the lowest states are too close to rank with confidence. One of them has opposed spins and no net moment, and the values are for another. DFT often gives a metal weak moments that the real one lacks, so this one's may not be real.", "This is the lowest state found from 14 collinear starts. The list's distances and energies, per Pd or Pt atom, are from rougher runs with fewer k-points, on the structure relaxed from parallel spins.", "Spin–orbit coupling takes the ground state's density of states at the Fermi level from 0.69 to 0.94 per eV per atom. So large a change may come from a sharp peak, and is then unreliable."]}}